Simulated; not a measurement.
{"series": "A free film of polar orthorhombic (Pca2₁) Hf0.5Zr0.5O2 with (111) faces, 5 layers of cations thick, at its crystal's own lattice, with 1 × (H2O taken up) on each face of the cell", "what_changes": "what cancels the polarisation's bound charge", "about": "These values are gathered from the members' own records, and the series may have further members that aren't given here. A pair of members is compared in the methods that have both. The methods disagree on it if two put it in opposite orders, each by more than any stated margin, and it's otherwise too close to tell if one is within that margin. Signs are counted likewise. A percentage is null where the mean size is within the margin. Agreement between methods doesn't show that they're right.", "quantities": [{"quantity": "the film's energy over the compound's usual crystal, against free H2O at 0 K, in meV per cation", "methods_and_checks": [{"for": ["nothing"], "about": "Single points, in VASP unless another code is named, on r²SCAN+rVV10 structures that the learned potential PET-MAD searched, at 0 K with static nuclei. One-shot HSE06 is HSE06's energy and levels on r²SCAN+rVV10's orbitals, without self-consistency. r²SCAN+rVV10's adsorption energies of water, with no vibrations, against 10 heats measured on oxides' powders: 39% off on average (our mark is 25%), and 10 are too large in size; the changes between them are 59% off (mark 50%), and 26 of 33 go the right way. This missed our marks. r²SCAN+rVV10's adsorption energies of water and ammonia, with no vibrations, against 6 from thermal desorption off single faces of TiO2 and MgO: 24% off on average (our mark is 25%), and 5 are too large in size; the changes between them are 40% off (mark 50%), and 6 of 6 go the right way. This met our marks. r²SCAN+rVV10's surface energies with water, against 7 measured on powders: 62% off on average (our mark is 25%), and 0 are too large in size; the changes between them are 92% off (mark 50%), and 13 of 17 go the right way. This missed our marks. A search with twice the effort, from another seed, found a lower form, by over 0.02 J/m², in 3 of 34 films with an ending or moved ions that keep their phase. The largest gain was 0.09 J/m², or 8% of their mean surface energy. The records give the forms so found, but a film with no such start may have missed as much."}, {"for": ["1 × (H⁺ taken off on the polarisation's positive face and H⁺ added on its negative one)"], "about": "Single points, in VASP unless another code is named, on r²SCAN+rVV10 structures that the learned potential PET-MAD searched, at 0 K with static nuclei. One-shot HSE06 is HSE06's energy and levels on r²SCAN+rVV10's orbitals, without self-consistency. It hasn't been checked against measurements. A search with twice the effort, from another seed, found a lower form, by over 0.02 J/m², in 3 of 34 films with an ending or moved ions that keep their phase. The largest gain was 0.09 J/m², or 8% of their mean surface energy. The records give the forms so found, but a film with no such start may have missed as much."}], "members": [{"member": "nothing", "note": "Its faces have over 11 μC/cm² of uncancelled charge.", "r²SCAN+rVV10": 337.6, "r²SCAN": 296.6, "PBEsol": 279.1, "LDA": 292.7, "one-shot HSE06": 287.7}, {"member": "1 × (H⁺ taken off on the polarisation's positive face and H⁺ added on its negative one)", "r²SCAN+rVV10": 311.4, "r²SCAN": 274.7, "PBEsol": 261.6, "LDA": 275.8, "one-shot HSE06": 276.0}], "agreement": {"margin": 3.0, "all methods": {"on_each_member's_sign": {"agree": 2, "disagree": 0}, "on_each_pair's_order": {"agree": 1, "disagree": 0}}, "r²SCAN against r²SCAN+rVV10": {"on_each_member's_sign": {"agree": 2, "disagree": 0}, "on_each_pair's_order": {"agree": 1, "disagree": 0}, "mean_difference": -38.8, "mean_absolute_difference_as_percent_of_the_mean_size": 12.0, "mean_absolute_difference_in_changes_between_members_as_percent_of_their_mean_size": 16.4}, "PBEsol against r²SCAN+rVV10": {"on_each_member's_sign": {"agree": 2, "disagree": 0}, "on_each_pair's_order": {"agree": 1, "disagree": 0}, "mean_difference": -54.1, "mean_absolute_difference_as_percent_of_the_mean_size": 16.7, "mean_absolute_difference_in_changes_between_members_as_percent_of_their_mean_size": 33.2}, "LDA against r²SCAN+rVV10": {"on_each_member's_sign": {"agree": 2, "disagree": 0}, "on_each_pair's_order": {"agree": 1, "disagree": 0}, "mean_difference": -40.2, "mean_absolute_difference_as_percent_of_the_mean_size": 12.4, "mean_absolute_difference_in_changes_between_members_as_percent_of_their_mean_size": 35.5}, "one-shot HSE06 against r²SCAN+rVV10": {"on_each_member's_sign": {"agree": 2, "disagree": 0}, "on_each_pair's_order": {"agree": 1, "disagree": 0}, "mean_difference": -42.7, "mean_absolute_difference_as_percent_of_the_mean_size": 13.1, "mean_absolute_difference_in_changes_between_members_as_percent_of_their_mean_size": 55.3}}}, {"quantity": "the film's gap, in eV", "methods_and_checks": ["Single points, in VASP unless another code is named, on r²SCAN+rVV10 structures that the learned potential PET-MAD searched, at 0 K with static nuclei. One-shot HSE06 is HSE06's energy and levels on r²SCAN+rVV10's orbitals, without self-consistency. The crystals' ionisation energies in HSE06, one-shot or self-consistent, against 9 from photoemission on oxides and GaN: 7% off on average (our mark is 10%), and 3 are too large in size; the changes between them are 71% off (mark 50%), and 24 of 27 go the right way. This missed our marks. A search with twice the effort, from another seed, found a lower form, by over 0.02 J/m², in 3 of 34 films with an ending or moved ions that keep their phase. The largest gain was 0.09 J/m², or 8% of their mean surface energy. The records give the forms so found, but a film with no such start may have missed as much. With hydrogen on the faces, the levels depend on which of several nearly tied arrangements is lowest. In 33 of our first 94 watered films with several forms, those within 0.1 eV of each other differed by over 0.5 eV in the vacuum's step, and by up to 1.9 eV, or 30% of an ionisation energy. One-shot gaps are wider than self-consistent ones by 10% in TiO2, 32% in CeO2, and within 5% of them in our other compounds that had both."], "members": [{"member": "nothing", "note": "Its faces have over 11 μC/cm² of uncancelled charge.", "r²SCAN+rVV10": 3.27, "one-shot HSE06": 4.5}, {"member": "1 × (H⁺ taken off on the polarisation's positive face and H⁺ added on its negative one)", "r²SCAN+rVV10": 4.11, "one-shot HSE06": 5.35}], "agreement": {"margin": 0.05, "one-shot HSE06 against r²SCAN+rVV10": {"on_each_member's_sign": {"agree": 2, "disagree": 0}, "on_each_pair's_order": {"agree": 1, "disagree": 0}, "mean_difference": 1.23, "mean_absolute_difference_as_percent_of_the_mean_size": 33.5, "mean_absolute_difference_in_changes_between_members_as_percent_of_their_mean_size": 1.2}}}, {"quantity": "the vacuum's level beside the polarisation's negative face, over that beside its positive one, in eV", "methods_and_checks": ["Single points, in VASP unless another code is named, on r²SCAN+rVV10 structures that the learned potential PET-MAD searched, at 0 K with static nuclei. One-shot HSE06 is HSE06's energy and levels on r²SCAN+rVV10's orbitals, without self-consistency. It hasn't been checked against measurements. A search with twice the effort, from another seed, found a lower form, by over 0.02 J/m², in 3 of 34 films with an ending or moved ions that keep their phase. The largest gain was 0.09 J/m², or 8% of their mean surface energy. The records give the forms so found, but a film with no such start may have missed as much. With hydrogen on the faces, the levels depend on which of several nearly tied arrangements is lowest. In 33 of our first 94 watered films with several forms, those within 0.1 eV of each other differed by over 0.5 eV in the vacuum's step, and by up to 1.9 eV, or 30% of an ionisation energy."], "members": [{"member": "nothing", "note": "Its faces have over 11 μC/cm² of uncancelled charge.", "r²SCAN+rVV10": 1.74, "r²SCAN": 1.74, "PBEsol": 1.6, "LDA": 1.61}, {"member": "1 × (H⁺ taken off on the polarisation's positive face and H⁺ added on its negative one)", "r²SCAN+rVV10": -0.68, "r²SCAN": -0.67, "PBEsol": -0.66, "LDA": -0.68}], "agreement": {"margin": 0.05, "all methods": {"on_each_member's_sign": {"agree": 2, "disagree": 0}, "on_each_pair's_order": {"agree": 1, "disagree": 0}}, "r²SCAN against r²SCAN+rVV10": {"on_each_member's_sign": {"agree": 2, "disagree": 0}, "on_each_pair's_order": {"agree": 1, "disagree": 0}, "mean_difference": 0.005, "mean_absolute_difference_as_percent_of_the_mean_size": 0.4, "mean_absolute_difference_in_changes_between_members_as_percent_of_their_mean_size": 0.4}, "PBEsol against r²SCAN+rVV10": {"on_each_member's_sign": {"agree": 2, "disagree": 0}, "on_each_pair's_order": {"agree": 1, "disagree": 0}, "mean_difference": -0.06, "mean_absolute_difference_as_percent_of_the_mean_size": 6.6, "mean_absolute_difference_in_changes_between_members_as_percent_of_their_mean_size": 6.6}, "LDA against r²SCAN+rVV10": {"on_each_member's_sign": {"agree": 2, "disagree": 0}, "on_each_pair's_order": {"agree": 1, "disagree": 0}, "mean_difference": -0.065, "mean_absolute_difference_as_percent_of_the_mean_size": 5.4, "mean_absolute_difference_in_changes_between_members_as_percent_of_their_mean_size": 5.4}}}, {"quantity": "the polar shift in the film's middle, as a percentage of the crystal's", "methods_and_checks": ["Single points, in VASP unless another code is named, on r²SCAN+rVV10 structures that the learned potential PET-MAD searched, at 0 K with static nuclei. One-shot HSE06 is HSE06's energy and levels on r²SCAN+rVV10's orbitals, without self-consistency. It hasn't been checked against measurements. A search with twice the effort, from another seed, found a lower form, by over 0.02 J/m², in 3 of 34 films with an ending or moved ions that keep their phase. The largest gain was 0.09 J/m², or 8% of their mean surface energy. The records give the forms so found, but a film with no such start may have missed as much. With hydrogen on the faces, the levels depend on which of several nearly tied arrangements is lowest. In 33 of our first 94 watered films with several forms, those within 0.1 eV of each other differed by over 0.5 eV in the vacuum's step, and by up to 1.9 eV, or 30% of an ionisation energy."], "members": [{"member": "nothing", "note": "Its faces have over 11 μC/cm² of uncancelled charge.", "r²SCAN+rVV10": 71.0}, {"member": "1 × (H⁺ taken off on the polarisation's positive face and H⁺ added on its negative one)", "r²SCAN+rVV10": 104.0}]}]}